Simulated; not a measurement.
{"formula": "Tl2Cu2Zr3S8", "space_group": "C2/m", "property": "spin–orbit splittings at the band edges", "method": {"name": "r²SCAN with spin–orbit coupling", "program": "dft", "known_error": "In our tests on 11 semiconductors with no atom heavier than tellurium, r²SCAN's split-off energies were typically 5% under the measured ones (in Carrier and Wei, arXiv:cond-mat/0403409), while its gaps are usually too narrow, and its spin splittings have had only one test against measurement (Sakano et al., arXiv:1205.3005)."}, "notes": ["The bands, and so the gap, were made self-consistent with spin–orbit coupling, with no atom moved.", "The crystal has an inversion, which with time reversal keeps every level twofold, so no band's spins are split.", "Coordinates of k are in the reciprocal axes of the conventional cell.", "The remaining notes are on the crystal's structure and ground state.", "r²SCAN puts Cu's and Ag's filled d levels too high, so such a compound's gap is typically 0.6 to 1.1 eV too narrow, and can close."], "structure": {"cell": {"a": 14.325, "b": 3.718, "c": 14.003, "beta": 114.42}, "sites": [["Tl", "4i", 0.1722, 0, 0.8005], ["Cu", "4i", 0.4557, 0, 0.8052], ["Zr", "2a", 0, 0, 0], ["Zr", "4i", 0.1566, 0, 0.3804], ["S", "4i", 0.1415, 0, 0.1905], ["S", "4i", 0.205, 0, 0.5793], ["S", "4i", 0.3981, 0, 0.0436], ["S", "4i", 0.4763, 0, 0.6521]], "relaxed_in": "r²SCAN", "starting_structure": "a calculated one from the Materials Project"}, "values": {"r²SCAN_gap_without_the_coupling_eV": 1.01, "r²SCAN_gap_with_the_coupling_eV": 1.0, "valence_top_at": "zone-boundary point k = (1, 0, −0.5)", "conduction_bottom_at": "zone-boundary point k = (0, 0, 0.5)", "valence_spin_splitting_meV": 0, "valence_spin_splitting_coefficient_α_eV_Å": 0, "conduction_spin_splitting_meV": 0, "conduction_spin_splitting_coefficient_α_eV_Å": 0}, "ground_state": {"method": "r²SCAN", "program": "dft", "energy_above_hull_meV_per_atom": 0, "magnetic_order": "none"}, "notes_on_the_results": {"notes": ["Without the coupling, neither edge is a threefold level that lies clear of the other bands, so no split-off energy is given."]}, "run_times": {"this_property": ["r²SCAN+SOC single point with band energies (15 atoms, 36 k-points, with a search for the band edges over many further k-points): 22 s on 16 vCPUs (Intel Xeon)."]}}